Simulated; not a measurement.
{"material": "amorphous SiO₂/largely crystalline HfO₂ with an oxide layer of 75% Zr and 25% Ti", "family": "dipole layers between amorphous silica and largely crystalline hafnia", "design": {"dopant": "Zr", "codopant": "Ti", "share": 25}, "added_cations_1e14_per_cm2": {"Ti": 1.81, "Zr": 5.44}, "method": "Learned potentials made this structure. NEP89 quenched the two films, and PET-MAD relaxed them, and then, with every mass set to 25 u, melted the middle of the stack at 5000 K, held it at 3200 K for 4.5 ps, cooled it to 1400 K in 9 ps and then to 100 K, and relaxed it. r²SCAN at 500 eV (PAW, Γ point, dipole correction) then relaxed it for up to 12 steps, towards 0.12 eV/Å. Atoms tagged 0 stayed where the potentials put them, and those tagged 2 moved as one body. The undoped stacks' and crystalline oxides' values were calculated beforehand in the DFT code, with the same PAW files. A threshold shift is the vacuum step of a blank, which is the same stack with a layer of HfO₂, less this stack's.", "check_against_measurements": "This method missed its check: for six elements, differences between mean shifts were 0.32 V off, where 0.25 was allowed and predicting no change gives 0.44. That supports a large change's direction, and not its size. The other quantities are unchecked. Measured with Ti alone, in other stacks: about +0.25 V for 1 nm of its oxide (Maeng et al., Applied Physics Letters 96, 082905, 2010). No measured shift was compared for Zr.", "limits": "There is no silicon channel, gate metal or fixed charge, and the layer was put at the interface by hand. The potentials have no explicit long-range electrostatics. PET-MAD's energies favour large dipoles more than r²SCAN's do, so it probably exaggerates differences between layers. The slab's free faces can set its gap. The melt's height is fixed by an assumed volume for each oxide, which the added thickness mostly repeats.", "note": "This is one small glass. Its step scatters from glass to glass by 0.6 to 1.2 V, depending on the layer, so only the mean of many is a prediction. A state's shares are as the DFT code divides it among the atoms, and another division would give other shares.", "zero_of_the_shifts": "The blank only adds HfO₂ to HfO₂, which should shift nothing, yet its vacuum step lies 0.26 ± 0.05 V from that of the stack with no layer, for an unknown cause. So the zero of these shifts is unsure by about that much, and those from the blank were mostly more negative than the measured ones. This layer's mean shift is negative from the blank and positive from the stack with no layer, so the calculation doesn't show which way it moves a threshold.", "threshold_shift_of_all_cells_V": {"mean": -0.047, "standard_error": 0.061, "cells": 127, "mean_from_the_stack_with_no_layer": 0.218}, "r2SCAN": {"vacuum_step_hafnia_less_silica_eV": -1.236, "slab_gap_eV": 3.596, "highest_filled_state_shares": {"O": 0.95, "Si": 0.0, "Hf": 0.05, "Ti": 0.0, "Zr": 0.0}, "lowest_empty_state_shares": {"O": 0.21, "Si": 0.0, "Hf": 0.04, "Ti": 0.71, "Zr": 0.05}, "threshold_shift_V": -0.67, "largest_force_left_eV_per_angstrom": 0.05, "dopants": {"Ti": {"effective_coordination_number": 4.3, "oxygen_bond_angstrom": 1.884, "share_of_its_oxygens_on_Si": 0.3, "share_of_its_oxygens_on_Hf": 0.7}, "Zr": {"effective_coordination_number": 4.57, "oxygen_bond_angstrom": 2.04, "share_of_its_oxygens_on_Si": 0.42, "share_of_its_oxygens_on_Hf": 0.46}}, "Si_O_Si_bridges": 40, "oxygens_on_one_Si": 16, "O_O_bonds": 0}, "structure_from_the_learned_potentials": {"cell_angstrom": [10.5, 10.5, 29.0], "elements": "O O O O O Si O Si O O O O Si O Si O Si O Si O O O O Si O Si Si Si O Si O O O Si O Si Si O Si Si O O Si O O Si O Si O O O O O O O Si Si O O O O Si O O O O O O Si O O Si O Hf O O O O Hf Hf O O Hf O O Hf O O Hf O Hf O O O O O Hf O Hf O O O O O O O Hf O O O Hf Hf Hf O O Hf O Hf Hf O O O Hf Hf Hf O O O O O O Hf Hf Hf O O Hf O O O O O O Hf O Ti O O Zr O O Zr Ti O O O O O O O Zr O Zr O O Zr Zr O", "tags": "000101110101011001100000000101101110000000101101110011000101111110111101122221211211221121212222121122221221211221121212221111222112111211111212111111111111111111111111", "positions_angstrom": [[1.98, 3.914, 7.815], [7.871, 2.614, 7.933], [5.545, 5.747, 6.437], [9.352, 9.681, 11.313], [4.013, 0.08, 5.857], [1.735, 2.066, 12.132], [4.144, 4.516, 10.551], [9.431, 2.396, 12.953], [9.98, 6.447, 5.055], [6.278, 3.12, 10.424], [4.756, 4.007, 8.205], [6.851, 10.466, 11.679], [0.583, 4.335, 8.545], [7.487, 9.683, 9.279], [5.729, 9.291, 11.955], [0.914, 9.46, 8.795], [7.845, 2.907, 6.318], [0.191, 2.57, 11.975], [3.09, 0.754, 9.676], [8.814, 4.104, 5.797], [8.344, 1.584, 5.483], [6.611, 7.559, 8.114], [1.002, 4.284, 5.402], [5.262, 9.753, 6.473], [1.362, 9.98, 6.281], [8.335, 0.04, 6.005], [10.143, 5.045, 5.896], [9.834, 9.841, 12.924], [5.351, 8.254, 5.85], [4.92, 2.654, 16.687], [5.509, 4.226, 16.719], [2.798, 0.661, 8.109], [8.055, 3.079, 12.447], [8.051, 10.444, 10.585], [2.765, 5.468, 15.568], [9.176, 7.733, 5.694], [5.084, 4.227, 6.635], [10.095, 8.07, 6.99], [2.203, 3.553, 6.227], [0.196, 9.522, 7.346], [6.27, 3.27, 6.067], [4.989, 9.603, 8.06], [3.482, 4.69, 11.991], [9.394, 0.018, 7.26], [8.619, 1.388, 10.162], [4.857, 3.36, 9.689], [2.123, 1.965, 5.922], [0.939, 5.881, 11.334], [9.838, 3.115, 14.356], [4.253, 1.862, 9.816], [6.756, 10.362, 6.344], [8.835, 9.25, 5.076], [2.463, 5.918, 11.924], [0.691, 7.375, 10.821], [10.26, 2.956, 8.718], [2.582, 0.539, 6.509], [6.294, 7.138, 6.567], [3.138, 9.757, 10.305], [7.734, 7.048, 5.886], [5.504, 8.564, 10.486], [8.551, 4.066, 10.093], [7.409, 3.967, 11.225], [6.87, 5.382, 11.685], [3.876, 10.2, 15.87], [0.931, 9.594, 12.703], [10.331, 5.324, 7.498], [1.868, 1.309, 10.664], [0.872, 4.939, 10.01], [8.789, 2.709, 9.237], [2.699, 3.338, 12.317], [3.7, 4.014, 5.819], [6.109, 8.832, 9.01], [5.137, 7.838, 20.303], [1.822, 7.418, 22.417], [5.319, 0.735, 23.945], [0.071, 1.048, 22.118], [5.318, 3.542, 23.882], [4.275, 5.002, 19.132], [8.822, 2.168, 22.412], [6.347, 6.284, 13.362], [9.532, 0.011, 19.73], [1.819, 0.735, 23.94], [3.58, 3.203, 19.718], [5.939, 7.914, 17.779], [5.323, 8.795, 23.891], [5.323, 7.419, 22.421], [3.848, 2.455, 17.889], [1.775, 4.529, 19.782], [3.572, 10.084, 23.516], [1.868, 7.609, 20.283], [0.073, 10.086, 23.514], [3.215, 7.776, 17.95], [3.571, 1.049, 22.124], [8.822, 5.983, 23.942], [5.317, 5.981, 23.944], [7.076, 8.827, 21.939], [2.686, 6.126, 19.092], [0.071, 6.301, 22.122], [8.412, 1.121, 18.544], [7.066, 10.016, 18.707], [1.82, 5.982, 23.938], [3.571, 6.302, 22.122], [1.818, 3.542, 23.877], [7.071, 6.303, 22.129], [9.221, 0.519, 16.649], [3.565, 3.572, 21.927], [0.069, 4.831, 23.507], [8.206, 6.69, 16.674], [0.071, 8.822, 21.936], [7.241, 9.234, 15.881], [0.162, 3.308, 19.866], [3.568, 4.832, 23.508], [5.32, 2.168, 22.415], [8.72, 2.473, 20.334], [9.458, 4.859, 19.293], [7.073, 10.085, 23.52], [5.459, 2.7, 20.293], [1.82, 2.167, 22.409], [6.968, 8.126, 19.584], [1.825, 8.793, 23.886], [8.82, 3.544, 23.881], [0.066, 3.573, 21.924], [3.454, 8.992, 19.669], [2.018, 7.368, 16.077], [0.006, 8.9, 19.735], [1.659, 1.501, 16.497], [7.07, 3.576, 21.929], [7.072, 1.053, 22.131], [8.823, 8.794, 23.894], [4.577, 5.003, 13.186], [0.001, 5.456, 12.584], [7.07, 4.833, 23.513], [7.167, 3.89, 19.809], [6.38, 6.114, 17.13], [8.826, 7.699, 20.284], [8.826, 0.736, 23.942], [9.832, 5.949, 17.688], [1.862, 2.138, 20.304], [9.958, 8.135, 17.928], [1.422, 9.382, 16.22], [1.727, 9.91, 18.953], [3.58, 8.826, 21.935], [6.951, 5.832, 19.081], [8.823, 7.421, 22.422], [8.011, 5.697, 14.191], [2.446, 0.028, 17.209], [5.477, 6.26, 15.252], [4.202, 10.287, 18.426], [1.252, 9.206, 10.675], [5.963, 1.417, 16.612], [10.024, 4.375, 16.411], [5.716, 9.959, 16.939], [4.261, 4.729, 15.116], [1.32, 6.07, 17.677], [10.177, 2.314, 18.204], [4.45, 9.891, 12.74], [6.36, 8.146, 12.899], [9.313, 0.827, 13.343], [2.767, 7.994, 14.363], [2.07, 1.181, 13.42], [9.111, 8.82, 16.054], [0.085, 6.928, 15.528], [9.847, 5.304, 14.464], [7.392, 2.848, 18.229], [9.324, 8.868, 14.066], [10.372, 2.218, 16.252], [2.941, 9.92, 14.026], [4.129, 2.893, 15.264]]}, "structure_after_r2SCAN": {"cell_angstrom": [10.5, 10.5, 29.0], "elements": "O O O O O Si O Si O O O O Si O Si O Si O Si O O O O Si O Si Si Si O Si O O O Si O Si Si O Si Si O O Si O O Si O Si O O O O O O O Si Si O O O O Si O O O O O O Si O O Si O Hf O O O O Hf Hf O O Hf O O Hf O O Hf O Hf O O O O O Hf O Hf O O O O O O O Hf O O O Hf Hf Hf O O Hf O Hf Hf O O O Hf Hf Hf O O O O O O Hf Hf Hf O O Hf O O O O O O Hf O Ti O O Zr O O Zr Ti O O O O O O O Zr O Zr O O Zr Zr O", "tags": "000101110101011001100000000101101110000000101101110011000101111110111101122221211211221121212222121122221221211221121212221111222112111211111212111111111111111111111111", "positions_angstrom": [[1.98, 3.914, 7.815], [7.871, 2.614, 7.933], [5.545, 5.747, 6.437], [9.275, 9.776, 11.362], [4.013, 0.08, 5.857], [1.615, 2.232, 12.014], [4.123, 4.586, 10.529], [9.344, 2.522, 12.976], [9.98, 6.447, 5.055], [6.231, 3.133, 10.409], [4.756, 4.007, 8.205], [6.77, 10.531, 11.657], [0.583, 4.335, 8.545], [7.47, 9.68, 9.295], [5.69, 9.32, 11.94], [0.914, 9.46, 8.795], [7.845, 2.907, 6.318], [0.052, 2.67, 11.94], [2.978, 0.843, 9.687], [8.814, 4.104, 5.797], [8.344, 1.584, 5.483], [6.611, 7.559, 8.114], [1.002, 4.284, 5.402], [5.262, 9.753, 6.473], [1.362, 9.98, 6.281], [8.335, 0.04, 6.005], [10.143, 5.045, 5.896], [9.711, 9.961, 12.986], [5.351, 8.254, 5.85], [4.486, 3.005, 16.755], [5.096, 4.563, 16.748], [2.798, 0.661, 8.109], [7.947, 3.13, 12.454], [7.983, 10.498, 10.585], [2.433, 5.782, 15.557], [9.176, 7.733, 5.694], [5.084, 4.227, 6.635], [10.095, 8.07, 6.99], [2.203, 3.553, 6.227], [0.196, 9.522, 7.346], [6.27, 3.27, 6.067], [4.989, 9.603, 8.06], [3.38, 4.85, 11.911], [9.394, 0.018, 7.26], [8.574, 1.423, 10.154], [4.81, 3.391, 9.697], [2.123, 1.965, 5.922], [0.856, 5.985, 11.285], [9.757, 3.295, 14.345], [4.167, 1.916, 9.856], [6.756, 10.362, 6.344], [8.835, 9.25, 5.076], [2.416, 6.124, 11.768], [0.486, 7.461, 10.784], [10.26, 2.956, 8.718], [2.582, 0.539, 6.509], [6.294, 7.138, 6.567], [2.982, 9.899, 10.435], [7.734, 7.048, 5.886], [5.433, 8.603, 10.47], [8.508, 4.094, 10.096], [7.338, 4.004, 11.208], [6.767, 5.403, 11.678], [3.49, 10.389, 15.856], [0.801, 9.693, 12.765], [10.331, 5.324, 7.498], [1.721, 1.511, 10.534], [0.829, 4.994, 9.993], [8.778, 2.742, 9.24], [2.488, 3.564, 12.219], [3.7, 4.014, 5.819], [6.096, 8.83, 9.01], [4.69, 8.289, 20.335], [1.38, 7.916, 22.48], [4.878, 1.233, 24.008], [-0.37, 1.547, 22.181], [4.876, 4.04, 23.946], [3.821, 5.444, 19.13], [8.381, 2.666, 22.475], [6.238, 6.336, 13.341], [9.114, 0.403, 19.803], [1.378, 1.234, 24.003], [3.146, 3.658, 19.769], [5.485, 8.242, 17.751], [4.881, 9.294, 23.954], [4.881, 7.917, 22.484], [3.435, 2.868, 17.972], [1.327, 4.976, 19.882], [3.131, 10.582, 23.579], [1.43, 8.074, 20.346], [-0.369, 10.584, 23.577], [2.742, 8.191, 17.973], [3.129, 1.548, 22.188], [8.38, 6.481, 24.005], [4.875, 6.48, 24.007], [6.634, 9.325, 22.002], [2.237, 6.558, 19.177], [-0.371, 6.8, 22.186], [8.002, 1.476, 18.598], [6.664, 10.341, 18.704], [1.378, 6.48, 24.001], [3.129, 6.8, 22.185], [1.376, 4.041, 23.94], [6.629, 6.801, 22.192], [8.822, 0.84, 16.723], [3.123, 4.07, 21.99], [-0.373, 5.33, 23.57], [7.798, 7.009, 16.671], [-0.371, 9.321, 21.999], [6.883, 9.587, 15.895], [-0.267, 3.709, 19.921], [3.126, 5.33, 23.572], [4.878, 2.666, 22.478], [8.296, 2.896, 20.392], [9.024, 5.226, 19.253], [6.631, 10.583, 23.584], [5.016, 3.163, 20.36], [1.378, 2.665, 22.472], [6.52, 8.444, 19.572], [1.383, 9.292, 23.949], [8.378, 4.042, 23.944], [-0.376, 4.071, 21.987], [3.018, 9.449, 19.739], [1.657, 7.663, 16.131], [-0.445, 9.276, 19.777], [1.299, 1.745, 16.524], [6.628, 4.074, 21.992], [6.63, 1.551, 22.194], [8.381, 9.293, 23.957], [4.404, 5.153, 13.159], [-0.023, 5.564, 12.575], [6.628, 5.331, 23.576], [6.76, 4.282, 19.848], [5.971, 6.456, 17.122], [8.371, 8.144, 20.351], [8.384, 1.234, 24.005], [9.452, 6.254, 17.623], [1.432, 2.582, 20.361], [9.524, 8.455, 17.975], [0.915, 9.616, 16.255], [1.28, 10.292, 18.962], [3.138, 9.324, 21.998], [6.522, 6.227, 19.101], [8.381, 7.92, 22.485], [7.888, 5.765, 14.19], [2.013, 0.229, 17.194], [5.249, 6.486, 15.171], [3.774, 10.633, 18.412], [1.092, 9.281, 10.706], [5.505, 1.751, 16.655], [9.683, 4.626, 16.41], [5.327, 10.286, 16.943], [3.929, 5.033, 15.091], [0.943, 6.382, 17.713], [9.772, 2.663, 18.268], [4.425, 9.875, 12.766], [6.389, 8.174, 12.831], [9.252, 0.964, 13.406], [2.455, 8.215, 14.418], [2.051, 1.315, 13.243], [8.747, 9.139, 16.093], [-0.257, 7.142, 15.583], [9.743, 5.486, 14.45], [6.946, 3.19, 18.297], [9.079, 9.041, 14.109], [10.016, 2.482, 16.32], [2.825, 10.062, 13.921], [3.718, 3.224, 15.314]]}, "run_times": ["melt and quench of 2 cells with the learned potential PET-MAD, 64 runs (168 atoms): 2,771 to 4,837 s each on 4 vCPUs (AMD EPYC, Intel Xeon).", "r²SCAN relaxation, 128 runs (168 atoms): 106 to 725 s each on 16 vCPUs (AMD EPYC, Intel Xeon).", "HSE06 single point, 4 runs (168 atoms): 511 to 561 s each on 16 vCPUs (AMD EPYC)."]}